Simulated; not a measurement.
{"formula": "Y3MnTe", "space_group": "P2_1/m", "property": "plasma frequency and Fermi velocity", "method": {"name": "r²SCAN+rVV10", "program": "The DFT code and BoltzTraP2 26.3.1", "known_error": "In our tests on 28 metals, its plasma frequencies missed the measured ones by 13% in the median and were mostly too high, most of all in the magnets Fe and FeSn, at 1.7 and 2.6 times the measured."}, "notes": ["BoltzTraP2 interpolated the bands from 814 irreducible k-points. The sums over the Fermi surface are at 300 K, without spin–orbit coupling. The plasma frequency is Drude's, unscreened. All electrons are taken to have one mean free path λ, which isn't calculated. Correlations that make electrons heavier are left out.", "These are the figures of the magnetic order that is given, and can change much with that order.", "The remaining notes are on the crystal's structure and ground state.", "r²SCAN+rVV10 can give a metal moments that are too large, or that the real one lacks, and can choose the wrong order."], "structure": {"cell": {"a": 8.588, "b": 3.914, "c": 8.521, "beta": 108.85}, "sites": [["Y", "2e", 0.0767, 0.25, 0.2191], ["Y", "2e", 0.3191, 0.25, 0.9215], ["Y", "2e", 0.6601, 0.25, 0.4147], ["Mn", "2e", 0.0634, 0.25, 0.5827], ["Te", "2e", 0.6264, 0.25, 0.7744]], "relaxed_in": "r²SCAN+rVV10", "starting_structure": "a calculated one from the Alexandria database"}, "values": {"plasma_frequency_eV": 1.56, "rms_fermi_velocity_1e5_m_per_s": 1.89, "resistivity_times_mean_free_path_1e-16_ohm_m2": 43.1, "lowest_plasma_frequency_eV": 0.93, "highest_plasma_frequency_eV": 2.22, "resistivity_times_mean_free_path_along_best_axis_1e-16_ohm_m2": 23.9, "resistivity_times_mean_free_path_along_worst_axis_1e-16_ohm_m2": 90.8}, "ground_state": {"method": "r²SCAN+rVV10", "program": "dft", "energy_above_hull_meV_per_atom": 38, "magnetic_order": "antiferromagnetic"}, "notes_on_the_results": {"notes": ["The plasma frequency is 2.22 eV along b, 1.22 along c and 0.93 normal to the bc plane, with a root mean square of 1.56. On their own k-mesh, these sums have 0.70 states per eV and atom at the Fermi level.", "The resistivity times λ is 23.9 × 10⁻¹⁶ Ω m² along b, 59.5 at 4° from c and 90.8 at 4° from the normal to the bc plane, with a harmonic mean of 43.1."]}, "run_times": {"this_property": ["r²SCAN+rVV10 single point with band energies, 8 runs (20 atoms, 216 k-points, spin-polarised): from 99 s (bands at 46 k-points) to 3.1 min (bands at 320 k-points) on 16 vCPUs (AMD EPYC), summing to 21 min.", "BoltzTraP2, band interpolation and Boltzmann transport, 4 runs (20 atoms, 26 bands): from 4 s (46 irreducible k-points) to 7 s (814 irreducible k-points) on 4 vCPUs, summing to 19 s.", "Together these used 5.6 vCPU-hours."]}}